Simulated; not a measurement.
{"formula": "Y2MgPt4Si3", "space_group": "P-4m2", "property": "optical response and colour of a metal", "method": {"name": "r²SCAN", "program": "dft", "known_error": "In our tests on 21 metals, its reflectance near 633 nm missed the measured one by 4 percentage points in the median, but by 19 to 28 in copper, TiN and AuAl₂, and in an earlier test by 38 in VN."}, "notes": ["The spectrum is that of independent particles, without local fields or spin–orbit coupling. The free electrons' damping isn't calculated, but taken as 0.1 eV. The transitions between bands are smeared by 0.1 eV, and their lifetimes, which would smooth peaks and dips, are left out.", "A reflectance is a flat surface's at normal incidence, and the colour is that of its mirror reflection in daylight. They and ε are means over polarisations. The film is free-standing and has that mean ε, and the sunlight is AM1.5G. The sphere is far smaller than the wavelength, and a value for a range is a mean over photon energy. The dip is the lowest clear local minimum from 390 to 750 nm, and its place is only rough.", "The lowest plasmon is taken as the first energy at which ε₁ rises through zero with an ε₂ under 2, or under 5 if that zero is sharp. The strongest peak of energy loss can lie far higher. Over 8 eV ε₁ often grazes zero, so the plasmon can be many eV wide, and another zero could have counted. Its energy hasn't been tested against measurement."], "values": {"unscreened_plasma_energy_of_free_electrons_eV": 4.3, "least_unscreened_plasma_energy_over_polarisations_eV": 3.17, "polarisation_of_plasmon_and_onset": "across c", "lowest_plasmon_eV": 17.72, "interband_onset_eV": null, "reflectance_percent": {"450 nm": 40, "550 nm": 44, "633 nm": 51, "650 nm": 53}, "permittivity_at_633_nm": {"ε1": -4.0, "ε2": 10}, "dip_in_reflectance": {"wavelength_nm": 410, "reflectance_percent": 33}, "interband_ε2": {"0.5 eV": 77, "0.75 eV": 39, "1 eV": 29, "1.25 eV": 21, "1.5 eV": 13, "2 eV": 9.6, "3 eV": 7.4, "5 eV": 7.7}, "plasmonic_quality_−ε1/ε2_at_633_nm": 0.4, "colour_CIELAB": {"L*": 73, "a*": 2, "b*": 6, "C*": 6}, "sunlight_absorbed_by_an_opaque_piece_percent": 42, "daylight_through_a_10_nm_film_percent": 42, "width_of_hyperbolic_range_eV": 0.0, "absorption_of_a_small_sphere_in_water_um2_per_um3": {"400 to 700 nm": 24, "700 to 1350 nm": 7.5}, "mean_interband_ε2_from_800_to_2500_nm": 31}, "structure": {"cell": {"a": 4.157, "c": 10.244}, "sites": [["Y", "2g", 0, 0.5, 0.255], ["Mg", "1a", 0, 0, 0], ["Pt", "1c", 0.5, 0.5, 0.5], ["Pt", "1d", 0, 0, 0.5], ["Pt", "2g", 0, 0.5, 0.8566], ["Si", "1b", 0.5, 0.5, 0], ["Si", "2g", 0, 0.5, 0.629]], "relaxed_in": "r²SCAN", "starting_structure": "a calculated one from the Alexandria database"}, "ground_state": {"method": "r²SCAN", "program": "dft", "energy_above_hull_meV_per_atom": 31, "magnetic_order": "none"}, "notes_on_the_results": {"notes": ["The free electrons' plasma energy is 4.30 eV (4.8 across c and 3.2 along c). The plasmon is given for light polarised across c, where the crystal conducts best. That polarisation's ε₁ first rises through zero at 2.00 eV, but with an ε₂ of 9.0 that is too damped to count as a plasmon. The lowest zero that is sharp, or has little loss, is the plasmon at 17.72 eV.", "Up to 8 eV, the mean ε₂ of the transitions between bands has a local peak of 9.8 at 4.3 eV. For light polarised across c, the ε₂ of the transitions between bands is already over 1 at 0.3 eV, the lowest energy that is looked at, so no onset is given. A clear window, in which it stays under 1 just above the plasmon, is looked for only where the plasmon lies under 5 eV.", "At 633 nm, by axis, ε is −0.58 + 9.0i across c and −11 + 12i along c. Depending on the polarisation, it reflects 42% across c and 68% along c, a contrast of 26 points.", "Between 0.5 and 5 eV, a small sphere of it in water absorbs with its most prominent peak at 2.80 eV, where its cross-section for each volume is 32 μm² per μm³ and ε is −0.33 + 6.4i for the polarisation that absorbs most. By 5 eV that cross-section has risen further, to 53. The sphere's plasmon needs ε₁ near −3.5 and a small ε₂.", "From 4.54 eV to 6.79 eV, ε₁ is negative for one polarisation and positive for another, and that is the widest of several such stretches. But to count as hyperbolic it has to be larger in size than ε₂ in both, and no such range is 0.05 eV wide. Within that stretch it comes nearest at 5.46 eV, where ε is 1.1 + 7.5i across c and −1.1 + 7.6i along c."]}, "run_times": {"this_property": ["r²SCAN single point with independent-particle optics (10 atoms, 384 k-points, 192-point k-mesh for the optics, 145 bands, k·p interpolation between the k-points): 87 s on 4 vCPUs (AMD EPYC)."]}}